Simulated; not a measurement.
{"formula": "Ba2LaGaTe5", "space_group": "Cmc2_1", "property": "spontaneous polarisation and its reversal", "method": {"name": "r²SCAN+rVV10, with a search for a non-polar structure from which the Berry phase could be followed, at 0 K", "program": "The DFT code, with our own scripts for that search", "known_error": "The error of these figures isn't known, since our tests against measurement counted no such run."}, "notes": ["References were sought only in the crystal's primitive cell. An antipolar order that needs a larger cell wasn't tried, and could lie far lower, even below the crystal.", "The search can miss a real ferroelectric, as in our tests it did NaNO₂, which reverses by turning its groups.", "The values leave out spin–orbit coupling.", "The remaining notes are on the crystal's structure and ground state.", "Without spin–orbit coupling, a narrow gap in r²SCAN+rVV10 of a compound of Sb, Te, Hg or Tl can be too wide as well as too narrow.", "With spin–orbit coupling a gap in r²SCAN+rVV10 is usually too narrow, so it needn't be nearer the real one than the gap without."], "caution": "Some of these results are doubtful; see the notes after them.", "structure": {"cell": {"a": 4.549, "b": 20.348, "c": 14.267}, "sites": [["Ba", "4a", 0, 0.1207, 0], ["Ba", "4a", 0, 0.1217, 0.3529], ["La", "4a", 0, 0.1999, 0.6594], ["Ga", "4a", 0, 0.4419, 0.2668], ["Te", "4a", 0, 0.0352, 0.6628], ["Te", "4a", 0, 0.2993, 0.0061], ["Te", "4a", 0, 0.3155, 0.322], ["Te", "4a", 0, 0.353, 0.6761], ["Te", "4a", 0, 0.4979, 0.9257]], "relaxed_in": "r²SCAN+rVV10", "starting_structure": "a calculated one from the Alexandria database"}, "values": {"spontaneous_polarisation_μC_per_cm2": null, "switching_barrier_upper_bound_meV_per_atom": null, "polar_well_depth_upper_bound_meV_per_atom": null, "ideal_switching_field_upper_bound_MV_per_cm": null}, "ground_state": {"method": "r²SCAN+rVV10", "program": "dft", "energy_above_hull_meV_per_atom": 13, "magnetic_order": "none"}, "notes_on_the_results": {"notes": ["This run failed a check, so its figures are only in these notes, as calculated, and aren't given as values. The non-polar structure that was found is so distant that, without a firm path to it, it says little of the polar well.", "No polarisation or barrier is given. The reference is a non-polar structure halfway to the reversed crystal, but it has no gap, or one under 0.15 eV, in r²SCAN+rVV10 (whose gaps are usually too narrow). Each atom is taken straight to a nearby place of its kind in the reversed copy, so routes on which a group turns far, and most on which layers slide, aren't tried.", "Relaxed with its symmetry held, the reference has space group Cmcm, and came out 133 meV per atom above the crystal.", "With its own axes and origin, it has a = 4.783 Å, b = 21.333 Å and c = 12.941 Å, with Ba at 8f (0, 0.3953, 0.0585), La at 4c (0, 0.7233, 0.25), Ga at 4c (0, 0.1068, 0.25), Te at 4a (0, 0, 0), Te at 4c (0, 0.5495, 0.25), Te at 4c (0, 0.8651, 0.25) and Te at 8f (0, 0.1955, 0.0901).", "The search found only far references, which take a large shear, or a shift of over 1.2 Å for some atom or 0.56 Å as a root mean square. A real crystal may well not switch by so long a route."]}, "run_times": {"this_property": ["r²SCAN+rVV10 relaxation, 3 runs (18 atoms): from 35 s (144 k-points, 2 steps) to 56 s (81 k-points, 7 steps) on 16 vCPUs, summing to 2.1 min."]}}